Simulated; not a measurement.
{"formula": "NdMo2SbO9", "space_group": "C2/c", "property": "band gap", "method": {"name": "HSE06, without phonons or spin–orbit coupling, but for the values that name the coupling", "program": "our DFT code"}, "notes": ["HSE06's band edges were sought on its k-mesh, at points where the ground state's bands lie at or near their edges, and where its own levels pointed to a narrower gap. So a place that symmetry doesn't fix is usually taken from those bands, and is only rough.", "Real 4f levels can lie within the gap, and absorb light below it.", "Coordinates of k are in the reciprocal axes of the conventional cell.", "The remaining notes are on the crystal's structure and ground state.", "Nd is calculated as trivalent, with its 4f electrons held in the core, so their moment and levels are left out. Its PAW file is pslibrary's, regenerated with an added f projector that was set by agreement with VASP.", "The ground state's values with spin–orbit coupling are our DFT code's without it, plus the changes that VASP finds in r²SCAN, since our DFT code can't add it with our PAW files that hold 4f electrons in the core."], "values": {"band_gap_eV": 4.28, "gap_type": "indirect", "valence_top_at": "Γ", "conduction_bottom_at": "near k = (0.42, 0, 0.14)", "least_direct_gap_eV": 4.33, "least_direct_gap_at": "near k = (0.38, 0, 0.13)", "band_gap_with_spin_orbit_eV": 4.27, "least_direct_gap_with_spin_orbit_eV": 4.32}, "structure": {"cell": {"a": 13.111, "b": 14.446, "c": 10.925, "beta": 123.66}, "sites": [["Nd", "4e", 0, 0.1242, 0.25], ["Nd", "4e", 0, 0.674, 0.25], ["Mo", "8f", 0.1547, 0.1055, 0.0279], ["Mo", "8f", 0.2476, 0.1872, 0.6975], ["Sb", "8f", 0.1344, 0.4856, 0.537], ["O", "8f", 0.0182, 0.4433, 0.5994], ["O", "8f", 0.079, 0.0172, 0.9008], ["O", "8f", 0.0861, 0.2114, 0.9417], ["O", "8f", 0.1229, 0.2618, 0.28], ["O", "8f", 0.1413, 0.0863, 0.178], ["O", "8f", 0.1419, 0.1615, 0.5125], ["O", "8f", 0.1807, 0.2658, 0.7557], ["O", "8f", 0.1899, 0.4084, 0.9267], ["O", "8f", 0.206, 0.4199, 0.1966]], "relaxed_in": "r²SCAN", "starting_structure": "a calculated one from the Materials Project"}, "ground_state": {"method": "r²SCAN", "program": "our DFT code", "energy_above_hull_meV_per_atom": 0, "band_gap_eV": 3.5, "band_gap_with_spin_orbit_eV": 3.49, "magnetic_order_without_4f_moments": "none"}, "notes_on_the_results": {"notes": ["The gap with spin–orbit coupling is HSE06's, less the 0.01 eV that the coupling takes from the gap in VASP's r²SCAN on this structure. That is only an estimate. The least direct gap with it is estimated in the same way. The coupling can't be added in our DFT code, since our PAW files with 4f electrons in the core are only scalar-relativistic."], "on_the_method": {"known_error": "In our tests on 35 oxides of early transition metals to which it gave over 4 eV, HSE06's gap was always wider than the measured one, mostly an edge of absorption, by 1.0 eV on average."}}, "run_times": {"this_property": ["Our DFT code, HSE06 single point with band energies (52 atoms, 9 k-points, bands at 7 k-points): 7.5 min on 32 vCPUs (Intel Xeon)."]}}